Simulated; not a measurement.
{"formula": "LiGaOS", "space_group": "Pmc2_1", "property": "orbital make-up of the electronic states", "method": {"name": "r²SCAN, with Löwdin's projections of the states", "program": "our DFT code", "known_error": "In our tests on 61 crystals, our DFT code and VASP agreed within 0.05 eV on a centre and 1 point on a share nine times in ten, but another choice of orbitals often changes a share by 10 to 60% of itself, and typically moves a centre by 0.1 eV, or by 0.3 for an early metal's d and 0.7 for a metal's p."}, "notes": ["Our DFT code projects the states on free atoms' orbitals, made orthogonal by Löwdin's method, and our own script averages over energy, so counts and shares are approximate.", "A shell's centre is the mean energy of the middle 80% of its filled states, over all its element's atoms, and its marks are the means around their 10% and 90% points. Its count includes its share of the bonds, so a formally empty shell has one too.", "Energies are from the valence-band top, and states are counted down to −12 eV, or −17 for Ga 4s. A shell may have gaps between its marks, so its centre is a mean and needn't be a level. Weight in a distant band can pull a mark far out, and the centre too.", "The shares of the highest filled and the lowest empty state are means over any states that are degenerate with them. Those within 0.3 eV can differ, since a flatter band nearby can outweigh that state.", "The remaining notes are on the crystal's structure and ground state.", "The gap in r²SCAN is typically 20 to 30% too narrow, by our tests."], "caution": "Some of these results are doubtful; see the notes after them.", "structure": {"cell": {"a": 3.562, "b": 6.445, "c": 5.403}, "sites": [["Li", "2a", 0, 0.22, 0], ["Ga", "2b", 0.5, 0.3704, 0.4149], ["O", "2b", 0.5, 0.372, 0.069], ["S", "2a", 0, 0.1844, 0.5408]], "relaxed_in": "r²SCAN", "starting_structure": "a calculated one from the Open Quantum Materials Database"}, "values": {"filled_shells": {"Ga 4s": {"electrons_per_atom": 0.7, "centre_eV": -6.32, "lower_mark_eV": -12.2, "upper_mark_eV": -3.8}, "Ga 4p": {"electrons_per_atom": 1.2, "centre_eV": -4.47, "lower_mark_eV": -11.5, "upper_mark_eV": -1.4}, "O 2p": {"electrons_per_atom": 5.1, "centre_eV": -2.75, "lower_mark_eV": -5.2, "upper_mark_eV": -1.1}, "S 3p": {"electrons_per_atom": 4.8, "centre_eV": -1.57, "lower_mark_eV": -4.2, "upper_mark_eV": -0.4}}, "shares_within_0.3_eV_of_the_valence_band_top_percent": {"S 3p": 80, "O 2p": 15, "Ga 4p": 2, "the rest": 3}, "shares_within_0.3_eV_of_the_conduction_band_bottom_percent": {"Ga 4s": 25, "S 3p": 12, "O 2p": 5, "Ga 4p": 1, "the rest": 58}, "shares_of_the_highest_filled_state_percent": {"S 3p": 78, "O 2p": 18, "Ga 4p": 1, "the rest": 2}, "shares_of_the_lowest_empty_state_percent": {"Ga 4s": 25, "S 3p": 10, "O 2p": 4, "the rest": 62}}, "ground_state": {"method": "r²SCAN", "program": "our DFT code", "energy_above_hull_meV_per_atom": 39, "magnetic_order": "none"}, "notes_on_the_results": {"notes": ["What a shell has below the lowest energy that is counted, as in the 2s bands of N, O and F, is left out, so its count can be short. That limit may run through a band here, so the marks and centres of Ga 4p may depend on it.", "The rest of the states lies in shells that aren't named, such as most elements' outer s, or in no orbital, as between the atoms. At the conduction-band bottom it is so large that the named shells are a poor description. Most metals' empty p shells aren't projected on, so their neighbours' counts and shares take in part of that weight."]}, "run_times": {"this_property": ["Our DFT code, r²SCAN single point with density of states (8 atoms, 140 k-points, 1,440-point k-mesh for the density of states): 12 s on 16 vCPUs (AMD EPYC)."]}}